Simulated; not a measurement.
{"formula": "KAs4O6(N3)", "space_group": "P6/mmm", "property": "phonon spectrum", "method": {"name": "harmonic phonons by finite displacements in r²SCAN", "program": "The DFT code for the forces and phonopy 4.13 for the interpolation, with our own scripts for the force constants and sums", "known_error": "In our tests of r²SCAN on insulators without moments, the highest optical frequency at Γ, without any longitudinal shift, was typically 1.3% from the measured one (91 crystals) and the entropy at 298 K 1.2% (62), with nine in ten within about 6 and 4%, but one soft polar mode was 30% too low."}, "notes": ["The force constants are from frozen waves at 4 distinct wavevectors, on a superlattice that is at least 10 Å across.", "The LO–TO splitting is from Born charges and ε∞ found by perturbation theory with r²SCAN.", "The optical frequencies at Γ are without the shift of the longitudinal modes.", "The sums over the modes are given whether or not the crystal survives to each temperature, and leave out anharmonicity and thermal expansion.", "An instability between the calculated wavevectors could be missed, as could a weak one to a uniform strain.", "The Debye temperature is that of a Debye spectrum with the same mean frequency, and can lie far from the usual one, which rests on the sound waves.", "Wavevectors q are in the reciprocal axes of the conventional cell.", "The remaining notes are on the crystal's structure and ground state.", "r²SCAN makes azides too stable beside N₂. So an azide can seem stable though the real one would release energy by giving off N₂.", "The gap in r²SCAN is typically 20 to 30% too narrow, by our tests."], "caution": "Some of these results are doubtful; see the notes after them.", "structure": {"cell": {"a": 5.237, "c": 9.551}, "sites": [["K", "1a", 0, 0, 0], ["As", "4h", "1/3", "2/3", 0.2714], ["O", "6i", 0.5, 0, 0.1698], ["N", "1b", 0, 0, 0.5], ["N", "2e", 0, 0, 0.3767]], "relaxed_in": "r²SCAN", "starting_structure": "a measured one from the Crystallography Open Database"}, "values": {"has_imaginary_modes": null, "highest_frequency_cm-1": 2153, "optical_frequencies_at_gamma_cm-1": [21, 21, 77, 81, 81, 81, 89, 89, 105, 105, 119, 121, 140, 176, 176, 186, 186, 235, 243, 315, 315, 317, 317, 542, 542, 555, 555, 593, 593, 595, 595, 651, 651, 654, 692, 818, 825, 1360, 2118], "highest_longitudinal_frequency_at_gamma_cm-1": 2153, "frequencies_at_zone_boundary_cm-1": {"A": [8, 8, 19, 19, 47, 49, 83, 83, 87, 87, 106, 106, 119, 121, 130, 133, 181, 181, 182, 182, 238, 239, 316, 316, 316, 316, 542, 542, 554, 554, 593, 593, 594, 594, 651, 651, 691, 692, 820, 823, 1360, 2153], "M": [53, 57, 71, 74, 75, 77, 81, 84, 88, 102, 114, 118, 125, 134, 178, 187, 203, 204, 213, 221, 227, 231, 263, 266, 324, 337, 548, 560, 582, 597, 599, 603, 616, 634, 651, 652, 740, 762, 788, 808, 1360, 2058], "L": [55, 55, 70, 72, 78, 81, 81, 84, 98, 102, 103, 121, 122, 134, 182, 184, 202, 206, 214, 219, 229, 229, 264, 265, 330, 331, 548, 560, 585, 598, 599, 600, 621, 630, 651, 651, 750, 752, 795, 801, 1360, 2058]}, "dispersion_cm-1": {"(ζ, 0, 0)": {"ζ = 0": [0, 0, 0, 21, 21, 77, 81, 81, 86, 89, 105, 105, 119, 121, 121, 140, 176, 176, 186, 186, 235, 243, 315, 315, 317, 345, 542, 542, 555, 555, 593, 593, 595, 651, 651, 654, 692, 736, 818, 825, 1360, 2118], "ζ = 1/4*": [16, 40, 43, 69, 76, 80, 80, 90, 106, 108, 109, 125, 137, 142, 152, 160, 162, 165, 180, 190, 236, 244, 298, 300, 321, 340, 545, 557, 558, 573, 595, 597, 640, 650, 651, 663, 667, 750, 811, 818, 1359, 2087], "ζ = 1/2": [53, 57, 71, 74, 75, 77, 81, 84, 88, 102, 114, 118, 125, 134, 178, 187, 203, 204, 213, 221, 227, 231, 263, 266, 324, 337, 548, 560, 582, 597, 599, 603, 616, 634, 651, 652, 740, 762, 788, 808, 1360, 2058]}, "(ζ, ζ, 0)": {"ζ = 0": [0, 0, 0, 21, 21, 77, 81, 81, 86, 89, 105, 105, 119, 121, 121, 140, 176, 176, 186, 186, 235, 243, 315, 315, 317, 345, 542, 542, 555, 555, 593, 593, 595, 651, 651, 654, 692, 736, 818, 825, 1360, 2118], "ζ = 1/3*": [72, 72, 78, 79, 79, 86, 86, 96, 110, 110, 114, 114, 139, 142, 175, 175, 177, 177, 197, 206, 267, 267, 273, 273, 305, 313, 551, 570, 598, 598, 601, 604, 616, 616, 651, 651, 767, 767, 784, 784, 1360, 2051], "ζ = 1/2": [53, 57, 71, 74, 75, 77, 81, 84, 88, 102, 114, 118, 125, 134, 178, 187, 203, 204, 213, 221, 227, 231, 263, 266, 324, 337, 548, 560, 582, 597, 599, 603, 616, 634, 651, 652, 740, 762, 788, 808, 1360, 2058]}, "(0, 0, ζ)": {"ζ = 0": [0, 0, 0, 21, 21, 77, 81, 81, 89, 89, 105, 105, 113, 119, 121, 143, 176, 176, 186, 186, 235, 243, 315, 315, 317, 317, 542, 542, 555, 555, 593, 593, 595, 595, 651, 651, 690, 692, 818, 825, 1360, 2153], "ζ = 1/4*": [6, 6, 20, 20, 25, 67, 82, 82, 88, 88, 106, 106, 119, 120, 121, 140, 178, 178, 185, 185, 236, 242, 315, 315, 317, 317, 542, 542, 555, 555, 593, 593, 595, 595, 651, 651, 691, 692, 819, 824, 1360, 2153], "ζ = 1/2": [8, 8, 19, 19, 47, 49, 83, 83, 87, 87, 106, 106, 119, 121, 130, 133, 181, 181, 182, 182, 238, 239, 316, 316, 316, 316, 542, 542, 554, 554, 593, 593, 594, 594, 651, 651, 691, 692, 820, 823, 1360, 2153]}}, "density_of_states": {"bin_width_cm-1": 200, "percent_of_modes": [45, 17, 13, 17, 3, 0, 2, 0, 0, 0, 2]}, "mean_frequency_cm-1": 395, "mean_frequency_by_element_cm-1": {"K": 86, "As": 230, "O": 462, "N": 584}, "debye_temperature_of_the_mean_frequency_K": 758, "widest_gap_cm-1": 690, "branch_groups": [{"branches": 26, "range_cm-1": [0, 345], "kinetic_energy_percent": {"As": 38, "O": 31, "N": 19, "K": 12}}, {"branches": 14, "range_cm-1": [542, 825], "kinetic_energy_percent": {"O": 71, "As": 15, "N": 14}}, {"branches": 1, "range_cm-1": [1358, 1360], "kinetic_energy_percent": {"N": 100}}, {"branches": 1, "range_cm-1": [2050, 2153], "kinetic_energy_percent": {"N": 100}}], "zero_point_energy_meV_per_atom": 73.4, "vibrational_free_energy_meV_per_atom": {"50 K": 73, "100 K": 70, "200 K": 56, "298 K": 34, "600 K": -66, "1000 K": -254}, "vibrational_entropy_J_per_K_mol_atoms": {"50 K": 3.2, "100 K": 8.7, "200 K": 17.6, "298 K": 24.4, "600 K": 38.9, "1000 K": 50.7}, "isochoric_heat_capacity_J_per_K_mol_atoms": {"50 K": 5.6, "100 K": 10.4, "200 K": 15.5, "298 K": 18.5, "600 K": 22.4, "1000 K": 23.8}, "isochoric_specific_heat_at_298_K_J_per_g_K": 0.544, "mean_on_site_force_constant_N_per_m": {"K": 19, "As": 390, "O": 253, "N": 648}, "rms_displacement_along_one_axis_at_298_K_Å": null, "rms_displacement_along_one_axis_at_0_K_Å": null, "rms_displacement_by_axis_at_298_K_Å": null}, "ground_state": {"method": "r²SCAN", "program": "dft", "energy_above_hull_meV_per_atom": 99, "magnetic_order": "none"}, "notes_on_the_results": {"notes": ["No mode is imaginary at the wavevectors that were calculated. Between them the interpolation dips to 11i cm⁻¹ in a few modes, which is probably its own error. Calculated directly at q = (1/6, 0, 0), where it gave 9i, the lowest mode is 13 cm⁻¹.", "The mode of 8 cm⁻¹ at A is within the calculation's noise of zero, and so might be imaginary.", "The zone's boundary is listed only where a wave doubles the cell. The softest mode there has 67% of its kinetic energy on As and 21% on O, and moves the atoms mostly perpendicular to c.", "The displacements are unsettled and may be far off, and the sums at 50 to 200 K are less sure than the rest, since they rest on the longest waves, which the interpolation makes too soft.", "The dispersion's lines are in the reciprocal axes of the conventional cell, and run from Γ up to the wave that doubles the primitive cell. A point with * is interpolated, which is least sure for the lowest branches, and can make a real mode imaginary. At ζ = 0 the longitudinal modes have their shift for that direction. Here the interpolation may well make the lowest modes too soft."]}, "run_times": {"this_property": ["r²SCAN single point, 2 runs (14 atoms): 12 s (144 k-points) and 12 s (90 k-points) on 4 vCPUs (AMD EPYC).", "r²SCAN single point, 36 runs: from 10 s (14 atoms, 144 k-points) to 46 s (84 atoms, 15 k-points) on 16 vCPUs (AMD EPYC), summing to 13 min.", "r²SCAN DFPT permittivity and Born charges with their ground state (14 atoms, 75 k-points, further k-points of its own for the field's response): 13 s on 16 vCPUs (AMD EPYC).", "phonopy, phonon spectrum and thermal properties from given force constants (14 atoms): 3 s on 4 vCPUs (AMD EPYC).", "phonopy, phonon density of states from given force constants (14 atoms): 3 s on 4 vCPUs (AMD EPYC).", "phonopy, phonon dispersion from given force constants (14 atoms): 2 s on 4 vCPUs (AMD EPYC).", "Together these used 3.6 vCPU-hours."]}}